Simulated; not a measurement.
{"film": "amorphous In–Ga–Zn oxide (In:Ga:Zn = 1:1:2)", "defect": "none", "method": "Plane-wave PAW DFT in VASP 6.6.1, with the potentials In_d, Ga_d_GW, Zn, O and H, at 450 eV, in a periodic amorphous cell of about 72 metal atoms, made self-consistent at the one k-point (¼, ¼, ¼). Each run begins with a rough one in PBEsol, which in a charged cell gives a BRMIX warning, as it starts from neutral atoms. Every run is a single point at a structure that r²SCAN relaxed in our DFT code, in a cell that a learned potential had quenched. The O K edge is the absorption of X-rays by one O's 1s electron, in the dipole approximation, as the mean of three polarisations. The cell is made self-consistent, without spin, with a whole 1s electron or half of one taken from that O and from the cell, in the meta-GGA r²SCAN or LAK. With that density held, the empty levels are found at four special k-points. A line's energy is its level, plus the cost in total energy of the whole hole in the same functional, plus one constant for each method, which puts crystalline ZnO's highest peak at 537.6 eV, the median of seven published spectra, which span 1.1 eV. Lines are Gaussians, 1 eV wide at half height, and there are no vibrations or excitations of a second electron. Everything is for 528 to 548 eV. The edge is where the cross-section first reaches 0.25 Mb, the mean energy is weighted by it, and a peak is a maximum that stands out by 3% of the highest. An initial-state shift is the depth of r²SCAN's 1s level with no hole, less the mean in the perfect cell. The O were drawn at random. In, Ga and Zn count as bonded to O within 2.65, 2.35 and 2.5 Å, and to H within 2.45, 2.2 and 2.25, and H to O within 1.3.", "film's_making": "The film is modelled by 8 cubic, periodic and stoichiometric cells of 162 atoms, with no surface and no hydrogen of their own. A learned potential cooled each from a melt, at 30 K/ps from 1,900 to 700 K, at no pressure. Most compositions were cooled more slowly, but those like this one then tend to crystallise. r²SCAN relaxed the cells to zero pressure, though a cube keeps a shear stress of about 1 GPa, and aged them: it put a vacancy (neutral, and +2) or a proton at each O, or a hydride beside each metal atom, relaxed, undid that and relaxed again, and kept any form that was over 0.04 eV lower with no O–O or metal–metal bond. A wider search can still find lower ones. A sputtered or ALD film isn't made so, and its structure may differ.", "known_errors": "At three sites in r²SCAN with a whole hole, a 3×3×3 mesh in place of the four k-points changed the cross-section by 1% on average, and moved the edge and peaks by at most 0.1 eV, though a faint peak can come or go. No larger cell was tried, and no second code has repeated a spectrum.", "lab_check": "Six measured peaks of crystalline β-Ga₂O₃, In₂O₃ and Mg(OH)₂ were compared with our nearest ones. On the scale that we had fixed beforehand, from the highest peaks of ZnO and MgO, r²SCAN's with a whole hole were 1.0 eV off on average, or 30% of the peaks' spacing, which misses our bar of 15%. That matched different peaks of MgO, so after seeing the spectra we set the scale here on ZnO alone. On it the miss is 0.5 eV (15%) with a whole hole in either functional, which is no fresh test. Half a hole does as well on the oxides, but gives no separate first peak in the hydroxide. The heights weren't checked, and we found no measured spectrum of a film like these or of a defect.", "series": "O K edges: perfect cells of amorphous In–Ga–Zn oxide (In:Ga:Zn = 1:1:2)", "cell": {"name": "cell 1", "atoms": "In18 Ga18 Zn36 O90", "side_Å": 12.81, "film's_density_g/cm³": 5.67}, "atoms": [{"O": "atom 91", "neighbours_(and_how_many_O_each_metal_has)": "Ga at 1.84 Å (5 O), Zn at 1.96 Å (4 O), In at 2.09 Å (6 O)", "initial-state_shift_in_r²SCAN_eV": -0.3, "cross-section_in_Mb_at_every_0.5_eV_from_528_eV": {"r²SCAN, whole hole": "0.00 0.00 0.00 0.00 0.00 0.01 0.04 0.10 0.19 0.29 0.51 0.87 1.16 1.22 1.11 0.87 0.71 0.69 0.74 0.87 0.93 0.82 0.72 0.62 0.53 0.47 0.41 0.35 0.31 0.28 0.25 0.22 0.22 0.23 0.25 0.28 0.30 0.33 0.35 0.38 0.40"}, "peaks_in_eV_(and_Mb)": {"r²SCAN, whole hole": "534.4 (1.22), 537.9 (0.93)", "r²SCAN, half a hole": "534.7 (1.18), 538.0 (1.13)", "LAK, whole hole": "534.4 (1.23), 537.8 (0.87)"}, "edge_eV": {"r²SCAN, whole hole": 532.32, "r²SCAN, half a hole": 532.47, "LAK, whole hole": 532.32}, "mean_energy_eV": {"r²SCAN, whole hole": 538.24, "r²SCAN, half a hole": 538.55, "LAK, whole hole": 538.19}}, {"O": "atom 77", "neighbours_(and_how_many_O_each_metal_has)": "Zn at 1.84 Å (3 O), Zn at 1.95 Å (4 O), Zn at 2.16 Å (5 O), In at 2.21 Å (6 O)", "initial-state_shift_in_r²SCAN_eV": -0.35, "cross-section_in_Mb_at_every_0.5_eV_from_528_eV": {"r²SCAN, whole hole": "0.00 0.00 0.00 0.00 0.00 0.02 0.08 0.17 0.30 0.48 0.71 0.88 0.91 0.87 0.77 0.74 0.71 0.65 0.66 0.74 0.83 0.78 0.72 0.71 0.70 0.62 0.51 0.46 0.43 0.40 0.38 0.41 0.44 0.42 0.40 0.40 0.41 0.38 0.33 0.32 0.31"}, "peaks_in_eV_(and_Mb)": {"r²SCAN, whole hole": "534.0 (0.91), 538.0 (0.83), 544.0 (0.44)", "r²SCAN, half a hole": "533.8 (0.90), 537.8 (0.95), 539.8 (0.94), 545.6 (0.51)", "LAK, whole hole": "534.0 (0.87), 538.0 (0.78), 544.0 (0.43)"}, "edge_eV": {"r²SCAN, whole hole": 531.82, "r²SCAN, half a hole": 531.88, "LAK, whole hole": 531.63}, "mean_energy_eV": {"r²SCAN, whole hole": 538.7, "r²SCAN, half a hole": 538.99, "LAK, whole hole": 538.63}}, {"O": "atom 148", "neighbours_(and_how_many_O_each_metal_has)": "Zn at 1.95 Å (4 O), Zn at 2.04 Å (4 O), In at 2.05 Å (5 O), In at 2.14 Å (6 O)", "initial-state_shift_in_r²SCAN_eV": -0.22, "cross-section_in_Mb_at_every_0.5_eV_from_528_eV": {"r²SCAN, whole hole": "0.00 0.00 0.00 0.00 0.01 0.04 0.12 0.23 0.35 0.52 0.69 0.84 0.95 0.93 0.78 0.63 0.57 0.55 0.54 0.52 0.55 0.58 0.55 0.65 0.74 0.74 0.82 0.82 0.64 0.52 0.50 0.48 0.42 0.37 0.33 0.32 0.37 0.38 0.35 0.35 0.38"}, "peaks_in_eV_(and_Mb)": {"r²SCAN, whole hole": "534.2 (0.96), 538.4 (0.58), 541.2 (0.85), 546.3 (0.39)", "r²SCAN, half a hole": "534.5 (0.95), 537.9 (0.63), 541.1 (1.11), 545.9 (0.45)", "LAK, whole hole": "534.0 (0.96), 541.2 (0.81), 546.2 (0.39)"}, "edge_eV": {"r²SCAN, whole hole": 531.58, "r²SCAN, half a hole": 531.56, "LAK, whole hole": 531.51}, "mean_energy_eV": {"r²SCAN, whole hole": 538.86, "r²SCAN, half a hole": 539.08, "LAK, whole hole": 538.83}}, {"O": "atom 82", "neighbours_(and_how_many_O_each_metal_has)": "Zn at 1.94 Å (4 O), Zn at 1.94 Å (4 O), Zn at 2.00 Å (4 O), In at 2.25 Å (5 O)", "initial-state_shift_in_r²SCAN_eV": -0.17, "cross-section_in_Mb_at_every_0.5_eV_from_528_eV": {"r²SCAN, whole hole": "0.00 0.00 0.00 0.00 0.00 0.01 0.04 0.12 0.29 0.55 0.75 0.85 0.94 0.92 0.78 0.69 0.67 0.70 0.76 0.76 0.82 0.88 0.79 0.61 0.47 0.42 0.43 0.44 0.42 0.41 0.42 0.40 0.39 0.43 0.42 0.40 0.39 0.39 0.42 0.44 0.43"}, "peaks_in_eV_(and_Mb)": {"r²SCAN, whole hole": "534.2 (0.96), 538.4 (0.88), 544.6 (0.43)", "r²SCAN, half a hole": "534.3 (1.02), 536.6 (0.86), 538.6 (1.10), 544.1 (0.52), 547.1 (0.52)", "LAK, whole hole": "534.1 (0.94), 538.4 (0.84), 541.5 (0.43)"}, "edge_eV": {"r²SCAN, whole hole": 531.91, "r²SCAN, half a hole": 531.73, "LAK, whole hole": 531.8}, "mean_energy_eV": {"r²SCAN, whole hole": 538.77, "r²SCAN, half a hole": 539.0, "LAK, whole hole": 538.7}}, {"O": "atom 98", "neighbours_(and_how_many_O_each_metal_has)": "Ga at 1.89 Å (4 O), Zn at 1.99 Å (4 O), In at 2.07 Å (5 O), Zn at 2.29 Å (5 O)", "initial-state_shift_in_r²SCAN_eV": 0.17, "cross-section_in_Mb_at_every_0.5_eV_from_528_eV": {"r²SCAN, whole hole": "0.00 0.00 0.00 0.00 0.00 0.02 0.10 0.20 0.27 0.37 0.55 0.69 0.68 0.68 0.81 0.89 0.83 0.89 1.09 1.09 0.91 0.82 0.79 0.68 0.57 0.49 0.48 0.51 0.50 0.43 0.36 0.32 0.32 0.35 0.34 0.31 0.29 0.27 0.27 0.31 0.34"}, "peaks_in_eV_(and_Mb)": {"r²SCAN, whole hole": "533.7 (0.70), 535.4 (0.89), 537.2 (1.12), 541.6 (0.51)", "r²SCAN, half a hole": "533.4 (0.64), 537.2 (1.25), 538.6 (1.13), 541.4 (0.72)", "LAK, whole hole": "533.5 (0.65), 535.4 (0.88), 537.1 (1.07), 544.7 (0.35)"}, "edge_eV": {"r²SCAN, whole hole": 531.86, "r²SCAN, half a hole": 531.68, "LAK, whole hole": 531.86}, "mean_energy_eV": {"r²SCAN, whole hole": 538.54, "r²SCAN, half a hole": 538.88, "LAK, whole hole": 538.53}}, {"O": "atom 117", "neighbours_(and_how_many_O_each_metal_has)": "Ga at 1.83 Å (4 O), Zn at 1.89 Å (4 O), Zn at 1.95 Å (4 O)", "initial-state_shift_in_r²SCAN_eV": -0.24, "cross-section_in_Mb_at_every_0.5_eV_from_528_eV": {"r²SCAN, whole hole": "0.00 0.00 0.00 0.00 0.00 0.01 0.05 0.10 0.17 0.28 0.45 0.64 0.89 1.02 0.97 0.99 1.06 1.04 0.91 0.81 0.77 0.73 0.69 0.64 0.56 0.46 0.42 0.46 0.46 0.38 0.35 0.36 0.35 0.35 0.34 0.35 0.38 0.35 0.30 0.29 0.32"}, "peaks_in_eV_(and_Mb)": {"r²SCAN, whole hole": "534.5 (1.02), 536.2 (1.07), 541.7 (0.47), 546.0 (0.38)", "r²SCAN, half a hole": "536.2 (1.12), 537.7 (1.10), 545.6 (0.47)", "LAK, whole hole": "536.0 (1.05), 541.7 (0.46), 545.9 (0.37)"}, "edge_eV": {"r²SCAN, whole hole": 532.38, "r²SCAN, half a hole": 532.43, "LAK, whole hole": 532.32}, "mean_energy_eV": {"r²SCAN, whole hole": 538.58, "r²SCAN, half a hole": 538.96, "LAK, whole hole": 538.53}}, {"O": "atom 80", "neighbours_(and_how_many_O_each_metal_has)": "Ga at 1.83 Å (4 O), Ga at 1.84 Å (4 O), In at 2.21 Å (6 O)", "initial-state_shift_in_r²SCAN_eV": 0.25, "cross-section_in_Mb_at_every_0.5_eV_from_528_eV": {"r²SCAN, whole hole": "0.00 0.00 0.00 0.00 0.00 0.00 0.01 0.03 0.09 0.26 0.53 0.74 0.88 1.04 1.16 1.22 1.09 0.91 0.78 0.68 0.62 0.57 0.58 0.65 0.65 0.55 0.46 0.44 0.44 0.42 0.37 0.30 0.25 0.26 0.27 0.26 0.28 0.34 0.39 0.41 0.39"}, "peaks_in_eV_(and_Mb)": {"r²SCAN, whole hole": "535.4 (1.22), 539.7 (0.66)", "r²SCAN, half a hole": "535.9 (1.19), 539.5 (0.87)", "LAK, whole hole": "535.3 (1.24), 539.7 (0.61)"}, "edge_eV": {"r²SCAN, whole hole": 532.49, "r²SCAN, half a hole": 532.57, "LAK, whole hole": 532.39}, "mean_energy_eV": {"r²SCAN, whole hole": 538.54, "r²SCAN, half a hole": 538.93, "LAK, whole hole": 538.47}}, {"O": "atom 155", "neighbours_(and_how_many_O_each_metal_has)": "Zn at 1.83 Å (4 O), Zn at 1.91 Å (4 O), Zn at 1.92 Å (4 O)", "initial-state_shift_in_r²SCAN_eV": -0.69, "cross-section_in_Mb_at_every_0.5_eV_from_528_eV": {"r²SCAN, whole hole": "0.00 0.00 0.00 0.00 0.02 0.05 0.12 0.24 0.39 0.52 0.66 0.78 0.75 0.71 0.74 0.82 0.92 0.85 0.72 0.74 0.74 0.64 0.63 0.65 0.59 0.50 0.45 0.41 0.38 0.33 0.29 0.27 0.28 0.32 0.34 0.37 0.41 0.44 0.47 0.47 0.43"}, "peaks_in_eV_(and_Mb)": {"r²SCAN, whole hole": "533.6 (0.78), 536.0 (0.92), 537.8 (0.76), 547.2 (0.48)", "r²SCAN, half a hole": "533.7 (0.76), 536.0 (1.01), 537.5 (0.94), 539.3 (0.87), 546.8 (0.52)", "LAK, whole hole": "533.4 (0.78), 535.9 (0.89), 537.7 (0.72), 547.1 (0.47)"}, "edge_eV": {"r²SCAN, whole hole": 531.55, "r²SCAN, half a hole": 531.47, "LAK, whole hole": 531.36}, "mean_energy_eV": {"r²SCAN, whole hole": 538.61, "r²SCAN, half a hole": 538.82, "LAK, whole hole": 538.51}}], "mean_spectrum_of_those_atoms": {"cross-section_in_Mb_at_every_0.5_eV_from_528_eV": {"r²SCAN, whole hole": "0.00 0.00 0.00 0.00 0.00 0.02 0.07 0.15 0.26 0.41 0.61 0.79 0.90 0.92 0.89 0.86 0.82 0.79 0.78 0.78 0.77 0.73 0.69 0.65 0.60 0.53 0.50 0.49 0.45 0.39 0.37 0.35 0.34 0.34 0.34 0.34 0.35 0.36 0.36 0.37 0.37", "r²SCAN, half a hole": "0.00 0.00 0.00 0.00 0.02 0.05 0.10 0.17 0.27 0.41 0.56 0.71 0.81 0.87 0.89 0.90 0.91 0.92 0.92 0.94 0.93 0.91 0.89 0.84 0.77 0.70 0.68 0.64 0.56 0.50 0.46 0.43 0.42 0.41 0.40 0.41 0.42 0.41 0.42 0.42 0.42", "LAK, whole hole": "0.00 0.00 0.00 0.00 0.01 0.03 0.08 0.17 0.28 0.44 0.63 0.79 0.88 0.90 0.87 0.84 0.79 0.75 0.74 0.74 0.73 0.69 0.65 0.62 0.57 0.51 0.48 0.47 0.43 0.38 0.35 0.34 0.33 0.33 0.33 0.33 0.35 0.36 0.36 0.37 0.37"}, "peaks_in_eV_(and_Mb)": {"r²SCAN, whole hole": "534.4 (0.92)", "r²SCAN, half a hole": "537.6 (0.95)", "LAK, whole hole": "534.4 (0.90)"}, "edge_eV": {"r²SCAN, whole hole": 531.98, "r²SCAN, half a hole": 531.91, "LAK, whole hole": 531.88}, "mean_energy_eV": {"r²SCAN, whole hole": 538.61, "r²SCAN, half a hole": 538.9, "LAK, whole hole": 538.55}}, "run_times": ["r²SCAN ground state, with core levels and field gradients, in VASP (162 atoms): 581 s on 16 vCPUs (AMD EPYC).", "r²SCAN single point with a core hole, and its absorption at that density, in VASP, 8 runs (162 atoms): 1,455 to 2,743 s each on 16 vCPUs (AMD EPYC, Intel Xeon).", "r²SCAN single point with half a core hole, and its absorption at that density, in VASP, 8 runs (162 atoms): 1,302 to 2,386 s each on 16 vCPUs (AMD EPYC, Intel Xeon).", "LAK single point with a core hole, and its absorption at that density, in VASP, 8 runs (162 atoms): 1,350 to 3,110 s each on 16 vCPUs (AMD EPYC, Intel Xeon).", "LAK ground state, with core levels and field gradients, in VASP (162 atoms): 660 s on 16 vCPUs (Intel Xeon)."]}